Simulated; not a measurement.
{"material": "ErAs on β-Ga₂O₃(001)", "family": "contacts to zinc oxide and gallium oxide", "design": {"semiconductor": "beta-Ga2O3", "face": "(001)", "contact": "ErAs"}, "name": "ErAs on β-Ga₂O₃(001)", "semiconductor": "beta-Ga2O3", "semiconductor_face": "(001)", "contact": "ErAs", "contact_structure": "rock salt", "contact_space_group": "Fm-3m", "spin": "none, so any magnetic order is left out", "terminating_element": null, "segregated_element": null, "method": "Periodic cells of alternating semiconductor and contact, each with two interfaces and its own orientation of the contact, which takes the strain. The learned potential PET-MAD chose each cell's endings and arrangement. The DFT code then relaxed all but the semiconductor's middle in r²SCAN (PAW, 480 eV). That build's own runs of the bulk crystals set its energies and levels against tables of the crystals' lattices, energies of formation and HSE06 band edges. A barrier joins r²SCAN's Fermi level to the bulk's HSE06 band edges through the electrostatic potential in that middle. It and the interface energy are means of the cell's two interfaces. The interface energy is against the bulk semiconductor and the strained contact, whose strain energy is the learned potential's, at the chemical potentials given, which are in the middle of any range that is left free, and against the pure element for any added atoms. That with no reservoir has each cell at the potentials that favour it least, of those that the two crystals allow. A relaxation has settled once its forces are under 0.12 eV/Å and the next step promises under 0.03 eV, or once they are under 0.35 eV/Å and two steps have gained under 0.03 eV.", "check_against_measurements": {"summary": "This method failed its comparison with measurements on such contacts. Against published electron barriers of 28 contacts on ZnO and β-Ga₂O₃, it was 0.57 eV off (root mean square), and 0.28 eV too low on average. The difference between two contacts was 0.75 eV off, which is worse than the 0.25 eV of predicting none, as it makes barriers vary with the metal far more than measured ones do. Compounds and interface energies are unchecked. That comparison came before the search was made to favour stoichiometric faces, and a rerun of most of its cases was still worse than predicting none. The calculated gaps of ZnO and β-Ga₂O₃ are only 2.50 and 4.19 eV, against a measured 3.35 (as quoted in Allen's thesis, University of Canterbury, 2008) and 4.88 (as quoted by Mock et al., Physical Review B 96, 245205, 2017), so hole barriers are probably too low. So these values are this method's, and aren't known to be a real contact's.", "properties": {}}, "notes": ["arsenic's chemical potential is against its layers as r²SCAN relaxed them, which lie much further apart than in grey arsenic", "the 4f electrons of Er are held in the core, as for a trivalent atom", "every interface is clean and at 0 K; the search lets the outer 3 to 4 Å of each crystal mix, which for a reactive metal can take up most or all of the contact, as that may be only 11 Å thick", "the search is short and can miss the lowest arrangement, and the barriers have no image lowering or band bending", "the k-mesh is shifted to leave out the zone's centre, so states at a band's very edge aren't sampled; a negative barrier means that the Fermi level lies in the band, and its size is rough", "the learned potential was given Y in place of Er", "in choosing the cells, any more or less O than a stoichiometric face has was priced at whichever end of the semiconductor's range of chemical potentials favours it least"], "caution": "Some of these results are doubtful; see the notes after them.", "electron_barrier_eV": -0.02, "hole_barrier_eV": 4.21, "hse06_band_gap_eV": 4.19, "interface_energy_J_per_m2": null, "interface_energy_with_no_reservoir_J_per_m2": null, "values_are": "means over the cells", "cells_without_a_result": 0, "barrier_standard_error_eV": 0.26, "barrier_standard_error_is": "from the difference between a cell's two interfaces", "chemical_potentials_against_the_elements_eV": {"Ga": -2.61, "O": -1.74, "Er": -1.77, "As": -1.77}, "cells": [{"contact_face": "(100)", "contact_strains_percent": [6.7, 5.8], "area_angstrom2": 74.5, "formula": "As15Er20Ga64O101", "electron_barrier_eV": -0.08, "hole_barrier_eV": 4.27, "interface_energy_J_per_m2": null, "rough_electron_barriers_at_the_semiconductors_upper_and_lower_faces_from_the_field_in_its_middle_eV": [-0.17, 0.01], "k_mesh": [4, 2, 1], "largest_force_eV_per_angstrom": 0.103, "relaxation_settled": true, "thickest_mixed_layer_angstrom": 1.3, "contact_atoms": 35, "contact_atoms_over_3.6_angstrom_from_the_semiconductors": 14, "structure_from_the_learned_potential": {"lattice_angstrom": [[-6.077, 0.0, 0.0], [0.0, -12.256, 0.0], [-0.732, -2.964, 36.379]], "species": ["Er", "As", "Er", "As", "Er", "Er", "As", "As", "O", "O", "As", "Er", "Er", "Er", "As", "Er", "O", "O", "O", "O", "Ga", "Ga", "Ga", "Ga", "O", "O", "O", "O", "Ga", "Ga", "Ga", "Ga", "O", "O", "O", "O", "O", "O", "O", "O", "Ga", "Ga", "Ga", "Ga", "O", "O", "O", "O", "Ga", "Ga", "Ga", "Ga", "O", "O", "O", "O", "O", "O", "O", "O", "Ga", "Ga", "Ga", "Ga", "O", "O", "O", "O", "Ga", "Ga", "Ga", "Ga", "O", "O", "O", "O", "O", "O", "O", "O", "Ga", "Ga", "Ga", "Ga", "O", "O", "O", "O", "Ga", "Ga", "Ga", "Ga", "O", "O", "O", "O", "O", "O", "O", "O", "Ga", "Ga", "Ga", "Ga", "O", "O", "O", "O", "Ga", "Ga", "Ga", "Ga", "O", "O", "O", "O", "O", "O", "O", "O", "Ga", "Ga", "Ga", "Ga", "O", "O", "O", "O", "Ga", "Ga", "Ga", "Ga", "O", "O", "O", "O", "O", "O", "O", "O", "Ga", "Ga", "Ga", "Ga", "O", "O", "O", "O", "Ga", "Ga", "Ga", "Ga", "O", "O", "O", "O", "O", "O", "O", "O", "Ga", "Ga", "Ga", "Ga", "O", "Ga", "O", "Ga", "Ga", "O", "O", "O", "O", "O", "Ga", "O", "O", "As", "Er", "Er", "Er", "Er", "O", "O", "Er", "Er", "As", "As", "As", "Er", "As", "Er", "Er", "Er", "Er", "Er", "As", "As", "As", "As"], "cartesian_positions_angstrom": [[-1.401, -11.042, -15.406], [-1.444, -7.985, -15.312], [-4.498, -1.974, -15.364], [-4.33, -5.023, -15.33], [-4.418, -8.077, -15.256], [-1.322, -4.89, -15.32], [-4.44, -11.219, -15.131], [-1.496, -1.873, -15.206], [-1.372, -11.066, -13.317], [-0.88, -5.236, -13.278], [-4.58, -8.163, -12.487], [-2.47, -0.371, -12.453], [-1.752, -6.974, -12.392], [-4.976, -5.18, -12.383], [-4.709, -2.289, -12.312], [-5.629, -10.879, -12.221], [-3.979, -11.826, -11.109], [-3.069, -5.885, -10.85], [-1.1, -12.194, -10.82], [-0.082, -5.963, -10.717], [-1.415, -8.81, -10.287], [-3.168, -2.767, -10.286], [-6.048, -2.673, -10.247], [-4.349, -8.844, -10.18], [-1.545, -3.63, -10.095], [-5.871, -10.005, -10.03], [-4.623, -3.854, -9.822], [-2.878, -9.856, -9.671], [-1.551, -5.601, -9.531], [-3.018, -11.721, -9.476], [-4.577, -5.724, -9.438], [-0.043, -11.773, -9.301], [-3.036, -1.396, -8.948], [-4.529, -7.57, -8.836], [-6.019, -1.43, -8.839], [-1.501, -7.536, -8.782], [-3.02, -5.485, -8.154], [-4.55, -11.637, -8.145], [-0.01, -5.492, -8.117], [-1.537, -11.652, -8.094], [-3.009, -7.416, -7.424], [-0.031, -7.4, -7.423], [-4.543, -1.311, -7.424], [-1.522, -1.32, -7.416], [-0.012, -9.347, -7.198], [-1.511, -3.212, -7.196], [-4.538, -3.195, -7.125], [-3.051, -9.312, -7.054], [-3.026, -4.189, -6.8], [-6.061, -4.178, -6.799], [-4.568, -10.286, -6.783], [-1.534, -10.28, -6.771], [-4.562, -7.058, -6.288], [-3.033, -0.94, -6.294], [-1.522, -7.031, -6.25], [0.003, -0.937, -6.288], [-4.565, -10.798, -5.042], [-3.034, -4.643, -5.043], [-1.516, -10.795, -5.034], [-0.0, -4.633, -5.041], [-4.557, -7.505, -4.484], [-3.038, -1.377, -4.484], [-1.519, -7.505, -4.484], [0.0, -1.377, -4.484], [-4.557, -2.371, -4.196], [-3.038, -8.498, -4.196], [-1.519, -2.371, -4.196], [0.0, -8.498, -4.196], [-4.557, -4.28, -3.866], [-3.038, -10.408, -3.866], [-1.519, -4.28, -3.866], [0.0, -10.408, -3.866], [-4.557, -6.171, -3.178], [-3.038, -0.043, -3.178], [-1.519, -6.171, -3.178], [0.0, -0.043, -3.178], [-4.557, -10.242, -2.462], [-3.038, -4.115, -2.462], [-1.519, -10.242, -2.462], [0.0, -4.115, -2.462], [-4.557, -12.133, -1.775], [-3.038, -6.005, -1.775], [-1.519, -12.133, -1.775], [0.0, -6.005, -1.775], [-4.557, -1.787, -1.445], [-3.038, -7.915, -1.445], [-1.519, -1.787, -1.445], [0.0, -7.915, -1.445], [-4.557, -8.908, -1.156], [-3.038, -2.78, -1.156], [-1.519, -8.908, -1.156], [0.0, -2.78, -1.156], [-4.557, -5.652, -0.616], [-3.038, -11.78, -0.616], [-1.519, -5.652, -0.616], [0.0, -11.78, -0.616], [-4.557, -9.376, 0.616], [-3.038, -3.248, 0.616], [-1.519, -9.376, 0.616], [0.0, -3.248, 0.616], [-4.557, -6.119, 1.156], [-3.038, -12.247, 1.156], [-1.519, -6.119, 1.156], [0.0, -12.247, 1.156], [-4.557, -0.985, 1.445], [-3.038, -7.113, 1.445], [-1.519, -0.985, 1.445], [0.0, -7.113, 1.445], [-4.557, -2.894, 1.775], [-3.038, -9.022, 1.775], [-1.519, -2.894, 1.775], [0.0, -9.022, 1.775], [-4.557, -4.785, 2.462], [-3.038, -10.913, 2.462], [-1.519, -4.785, 2.462], [0.0, -10.913, 2.462], [-4.557, -8.857, 3.178], [-3.038, -2.729, 3.178], [-1.519, -8.857, 3.178], [0.0, -2.729, 3.178], [-4.557, -10.747, 3.866], [-3.038, -4.619, 3.866], [-1.519, -10.747, 3.866], [0.0, -4.619, 3.866], [-4.557, -0.401, 4.196], [-3.038, -6.529, 4.196], [-1.519, -0.401, 4.196], [0.0, -6.529, 4.196], [-4.557, -7.522, 4.484], [-3.038, -1.394, 4.484], [-1.519, -7.522, 4.484], [0.0, -1.394, 4.484], [-4.556, -4.269, 5.062], [-3.029, -10.364, 5.046], [-1.518, -4.26, 5.051], [-0.008, -10.369, 5.019], [-4.536, -7.992, 6.252], [-3.052, -1.882, 6.264], [-1.52, -7.884, 6.317], [-0.011, -1.863, 6.273], [-0.017, -10.903, 6.74], [-3.025, -10.848, 6.791], [-1.515, -4.707, 6.815], [-4.55, -4.688, 6.839], [-4.552, -11.832, 7.075], [-1.53, -11.849, 7.167], [0.007, -5.647, 7.232], [-3.033, -5.639, 7.266], [-4.573, -1.5, 7.407], [-1.536, -1.518, 7.405], [-6.017, -7.541, 7.414], [-3.063, -7.551, 7.449], [-0.072, -9.542, 8.027], [-1.541, -3.395, 8.168], [-4.586, -3.388, 8.188], [-2.947, -9.577, 8.214], [-4.517, -7.54, 8.763], [-3.061, -1.303, 8.77], [-0.023, -1.259, 8.812], [-1.532, -7.437, 8.893], [-4.617, -9.365, 9.21], [-1.385, -9.295, 9.473], [-0.082, -3.165, 9.56], [-3.082, -3.172, 9.582], [-4.566, -11.21, 9.71], [-3.092, 0.014, 10.014], [-1.55, -11.157, 10.066], [-6.047, 0.03, 10.13], [-1.766, -6.314, 10.348], [-0.339, -5.019, 10.466], [-3.065, -4.946, 10.615], [-4.625, -2.746, 10.665], [-5.873, -9.144, 10.639], [-1.567, -2.622, 10.668], [-4.835, -5.462, 11.539], [-3.249, -0.129, 11.837], [-0.035, -0.183, 11.977], [-2.262, -8.118, 12.098], [-1.6, -3.959, 12.37], [-5.211, -8.145, 12.368], [-1.691, -11.156, 12.458], [-4.604, -1.79, 12.608], [-5.548, -3.955, 13.051], [-2.625, -2.371, 13.373], [-5.213, -4.678, 15.108], [-2.13, -7.931, 15.235], [-5.182, -8.032, 15.229], [-2.104, -11.007, 15.291], [-2.148, -4.978, 15.258], [-2.161, -1.844, 15.349], [-5.229, -1.67, 15.473], [-5.149, -11.032, 15.563], [-5.164, -7.91, 18.183], [-2.162, -4.875, 18.172], [-5.183, -1.892, 18.306], [-2.129, -10.956, 18.252], [-5.21, -4.883, 18.132], [-2.163, -1.828, 18.174], [-5.174, -10.991, 18.268], [-2.113, -7.938, 18.102]]}, "structure_relaxed_in_r2scan": {"lattice_angstrom": [[-6.077, 0.0, 0.0], [0.0, -12.256, 0.0], [-0.738, -2.948, 36.15]], "species": ["Er", "As", "Er", "As", "Er", "Er", "As", "As", "O", "O", "As", "Er", "Er", "Er", "As", "Er", "O", "O", "O", "O", "Ga", "Ga", "Ga", "Ga", "O", "O", "O", "O", "Ga", "Ga", "Ga", "Ga", "O", "O", "O", "O", "O", "O", "O", "O", "Ga", "Ga", "Ga", "Ga", "O", "O", "O", "O", "Ga", "Ga", "Ga", "Ga", "O", "O", "O", "O", "O", "O", "O", "O", "Ga", "Ga", "Ga", "Ga", "O", "O", "O", "O", "Ga", "Ga", "Ga", "Ga", "O", "O", "O", "O", "O", "O", "O", "O", "Ga", "Ga", "Ga", "Ga", "O", "O", "O", "O", "Ga", "Ga", "Ga", "Ga", "O", "O", "O", "O", "O", "O", "O", "O", "Ga", "Ga", "Ga", "Ga", "O", "O", "O", "O", "Ga", "Ga", "Ga", "Ga", "O", "O", "O", "O", "O", "O", "O", "O", "Ga", "Ga", "Ga", "Ga", "O", "O", "O", "O", "Ga", "Ga", "Ga", "Ga", "O", "O", "O", "O", "O", "O", "O", "O", "Ga", "Ga", "Ga", "Ga", "O", "O", "O", "O", "Ga", "Ga", "Ga", "Ga", "O", "O", "O", "O", "O", "O", "O", "O", "Ga", "Ga", "Ga", "Ga", "O", "Ga", "O", "Ga", "Ga", "O", "O", "O", "O", "O", "Ga", "O", "O", "As", "Er", "Er", "Er", "Er", "O", "O", "Er", "Er", "As", "As", "As", "Er", "As", "Er", "Er", "Er", "Er", "Er", "As", "As", "As", "As"], "cartesian_positions_angstrom": [[-1.423, -11.033, -15.329], [-1.455, -8.015, -15.197], [-4.503, -1.99, -15.295], [-4.338, -5.008, -15.245], [-4.428, -8.068, -15.222], [-1.347, -4.895, -15.252], [-4.451, -11.209, -15.013], [-1.517, -1.892, -15.131], [-1.381, -11.105, -13.262], [-0.919, -5.258, -13.226], [-4.598, -8.141, -12.463], [-2.596, -0.308, -12.451], [-1.806, -6.981, -12.378], [-5.042, -5.217, -12.427], [-4.652, -2.374, -12.274], [-5.691, -10.771, -12.21], [-4.118, -11.829, -11.085], [-3.049, -5.9, -10.81], [-1.297, -12.164, -10.736], [-0.057, -5.936, -10.687], [-1.415, -8.81, -10.283], [-3.156, -2.78, -10.261], [-6.023, -2.701, -10.25], [-4.356, -8.846, -10.181], [-1.532, -3.634, -10.041], [-5.898, -10.002, -10.004], [-4.6, -3.84, -9.72], [-2.89, -9.862, -9.668], [-1.541, -5.593, -9.529], [-2.98, -11.737, -9.527], [-4.564, -5.719, -9.462], [-0.038, -11.784, -9.326], [-3.037, -1.399, -8.9], [-4.524, -7.566, -8.814], [-6.019, -1.424, -8.84], [-1.491, -7.544, -8.762], [-3.009, -5.49, -8.126], [-4.544, -11.635, -8.136], [-0.005, -5.493, -8.088], [-1.508, -11.644, -8.066], [-3.003, -7.404, -7.43], [-0.018, -7.383, -7.426], [-4.533, -1.291, -7.437], [-1.52, -1.301, -7.425], [0.001, -9.326, -7.142], [-1.508, -3.192, -7.142], [-4.534, -3.172, -7.059], [-3.044, -9.3, -7.017], [-3.024, -4.18, -6.803], [-6.056, -4.166, -6.801], [-4.558, -10.295, -6.799], [-1.525, -10.274, -6.78], [-4.554, -7.048, -6.267], [-3.028, -0.925, -6.272], [-1.515, -7.027, -6.234], [0.008, -0.935, -6.273], [-4.562, -10.776, -5.028], [-3.033, -4.629, -5.025], [-1.515, -10.771, -5.018], [0.0, -4.619, -5.023], [-4.557, -7.505, -4.484], [-3.038, -1.377, -4.484], [-1.519, -7.505, -4.484], [0.0, -1.377, -4.484], [-4.557, -2.371, -4.196], [-3.038, -8.498, -4.196], [-1.519, -2.371, -4.196], [0.0, -8.498, -4.196], [-4.557, -4.28, -3.866], [-3.038, -10.408, -3.866], [-1.519, -4.28, -3.866], [0.0, -10.408, -3.866], [-4.557, -6.171, -3.178], [-3.038, -0.043, -3.178], [-1.519, -6.171, -3.178], [0.0, -0.043, -3.178], [-4.557, -10.242, -2.462], [-3.038, -4.115, -2.462], [-1.519, -10.242, -2.462], [0.0, -4.115, -2.462], [-4.557, -12.133, -1.775], [-3.038, -6.005, -1.775], [-1.519, -12.133, -1.775], [0.0, -6.005, -1.775], [-4.557, -1.787, -1.445], [-3.038, -7.915, -1.445], [-1.519, -1.787, -1.445], [0.0, -7.915, -1.445], [-4.557, -8.908, -1.156], [-3.038, -2.78, -1.156], [-1.519, -8.908, -1.156], [0.0, -2.78, -1.156], [-4.557, -5.652, -0.616], [-3.038, -11.78, -0.616], [-1.519, -5.652, -0.616], [0.0, -11.78, -0.616], [-4.557, -9.376, 0.616], [-3.038, -3.248, 0.616], [-1.519, -9.376, 0.616], [0.0, -3.248, 0.616], [-4.557, -6.119, 1.156], [-3.038, -12.247, 1.156], [-1.519, -6.119, 1.156], [0.0, -12.247, 1.156], [-4.557, -0.985, 1.445], [-3.038, -7.113, 1.445], [-1.519, -0.985, 1.445], [0.0, -7.113, 1.445], [-4.557, -2.894, 1.775], [-3.038, -9.022, 1.775], [-1.519, -2.894, 1.775], [0.0, -9.022, 1.775], [-4.557, -4.785, 2.462], [-3.038, -10.913, 2.462], [-1.519, -4.785, 2.462], [0.0, -10.913, 2.462], [-4.557, -8.857, 3.178], [-3.038, -2.729, 3.178], [-1.519, -8.857, 3.178], [0.0, -2.729, 3.178], [-4.557, -10.747, 3.866], [-3.038, -4.619, 3.866], [-1.519, -10.747, 3.866], [0.0, -4.619, 3.866], [-4.557, -0.401, 4.196], [-3.038, -6.529, 4.196], [-1.519, -0.401, 4.196], [0.0, -6.529, 4.196], [-4.557, -7.522, 4.484], [-3.038, -1.394, 4.484], [-1.519, -7.522, 4.484], [0.0, -1.394, 4.484], [-4.556, -4.281, 5.043], [-3.03, -10.382, 5.03], [-1.519, -4.274, 5.032], [-0.009, -10.386, 5.006], [-4.541, -7.997, 6.234], [-3.052, -1.89, 6.249], [-1.52, -7.9, 6.295], [-0.012, -1.88, 6.255], [-0.022, -10.883, 6.758], [-3.031, -10.843, 6.803], [-1.515, -4.709, 6.815], [-4.548, -4.694, 6.841], [-4.559, -11.839, 7.023], [-1.534, -11.856, 7.114], [0.008, -5.661, 7.174], [-3.032, -5.655, 7.208], [-4.574, -1.504, 7.415], [-1.536, -1.524, 7.414], [-6.027, -7.554, 7.438], [-3.054, -7.569, 7.462], [-0.082, -9.534, 8.04], [-1.541, -3.406, 8.154], [-4.577, -3.4, 8.18], [-2.952, -9.566, 8.202], [-4.521, -7.534, 8.729], [-3.058, -1.293, 8.745], [-0.021, -1.267, 8.77], [-1.525, -7.411, 8.876], [-4.615, -9.358, 9.225], [-1.396, -9.267, 9.56], [-0.079, -3.181, 9.57], [-3.087, -3.168, 9.611], [-4.563, -11.22, 9.677], [-3.078, 0.026, 10.008], [-1.523, -11.17, 10.06], [-6.031, 0.008, 10.115], [-1.756, -6.307, 10.389], [-0.318, -5.013, 10.47], [-3.067, -4.931, 10.697], [-4.628, -2.699, 10.638], [-5.838, -9.117, 10.634], [-1.565, -2.621, 10.642], [-4.847, -5.435, 11.629], [-3.239, -0.144, 11.814], [-0.026, -0.27, 11.931], [-2.288, -8.224, 12.0], [-1.549, -3.909, 12.378], [-5.189, -8.178, 12.38], [-1.642, -11.254, 12.47], [-4.55, -1.79, 12.592], [-5.482, -3.983, 12.971], [-2.567, -2.323, 13.311], [-5.202, -4.796, 15.04], [-2.135, -7.936, 15.19], [-5.191, -7.962, 15.184], [-2.13, -11.019, 15.25], [-2.149, -4.984, 15.131], [-2.17, -1.804, 15.293], [-5.252, -1.676, 15.374], [-5.164, -11.025, 15.449], [-5.179, -7.919, 18.061], [-2.179, -4.867, 18.056], [-5.199, -1.878, 18.191], [-2.148, -10.949, 18.151], [-5.223, -4.87, 18.018], [-2.18, -1.85, 18.07], [-5.188, -10.997, 18.142], [-2.128, -7.935, 17.996]]}}, {"contact_face": "(110)", "contact_strains_percent": [5.8, 0.6], "area_angstrom2": 74.5, "formula": "As17Er21Ga65O101", "electron_barrier_eV": 0.03, "hole_barrier_eV": 4.15, "interface_energy_J_per_m2": null, "rough_electron_barriers_at_the_semiconductors_upper_and_lower_faces_from_the_field_in_its_middle_eV": [0.54, -0.48], "k_mesh": [4, 2, 1], "largest_force_eV_per_angstrom": 0.062, "relaxation_settled": true, "thickest_mixed_layer_angstrom": 1.5, "contact_atoms": 38, "contact_atoms_over_3.6_angstrom_from_the_semiconductors": 19, "structure_from_the_learned_potential": {"lattice_angstrom": [[-6.077, 0.0, 0.0], [0.0, -12.256, 0.0], [-0.64, -2.761, 37.441]], "species": ["Er", "As", "Er", "Er", "As", "As", "O", "Er", "As", "Er", "Er", "Ga", "Er", "O", "O", "O", "O", "O", "O", "O", "Ga", "O", "Ga", "Ga", "Ga", "O", "O", "O", "Ga", "Ga", "Ga", "Ga", "O", "O", "O", "O", "O", "O", "O", "O", "Ga", "Ga", "Ga", "Ga", "O", "O", "O", "O", "Ga", "Ga", "Ga", "Ga", "O", "O", "O", "O", "O", "O", "O", "O", "Ga", "Ga", "Ga", "Ga", "O", "O", "O", "O", "Ga", "Ga", "Ga", "Ga", "O", "O", "O", "O", "O", "O", "O", "O", "Ga", "Ga", "Ga", "Ga", "O", "O", "O", "O", "Ga", "Ga", "Ga", "Ga", "O", "O", "O", "O", "O", "O", "O", "O", "Ga", "Ga", "Ga", "Ga", "O", "O", "O", "O", "Ga", "Ga", "Ga", "Ga", "O", "O", "O", "O", "O", "O", "O", "O", "Ga", "Ga", "Ga", "Ga", "O", "O", "O", "O", "Ga", "Ga", "Ga", "Ga", "O", "O", "O", "O", "O", "O", "O", "O", "Ga", "Ga", "Ga", "Ga", "O", "O", "O", "O", "Ga", "Ga", "Ga", "Ga", "O", "O", "O", "O", "O", "O", "O", "O", "Ga", "Ga", "Ga", "O", "Ga", "Ga", "O", "Ga", "Ga", "O", "O", "O", "O", "Ga", "O", "Er", "O", "Er", "As", "O", "Er", "Er", "As", "Er", "As", "As", "Er", "Er", "Er", "As", "As", "As", "Er", "Er", "Er", "As", "As", "As", "Er", "Er", "Er", "As", "As", "As"], "cartesian_positions_angstrom": [[-3.828, -3.784, -15.205], [-1.138, -7.611, -15.011], [-4.173, -11.6, -14.929], [-4.234, -7.439, -15.003], [-1.173, -11.766, -14.897], [-0.838, -3.716, -14.635], [-3.824, -5.493, -13.707], [-1.053, -9.615, -13.075], [-4.222, -9.335, -12.927], [-1.539, -1.372, -12.684], [-1.928, -6.223, -12.574], [-4.529, -0.932, -12.331], [-4.906, -4.433, -12.096], [-3.245, -2.559, -11.872], [-5.946, -2.379, -11.728], [-1.524, -8.132, -11.639], [-0.298, -5.649, -11.066], [-1.551, -0.106, -10.828], [-3.228, -5.73, -10.837], [-4.574, -0.1, -10.652], [-4.558, -9.04, -10.503], [-0.066, -10.004, -10.127], [-3.141, -2.77, -10.016], [-1.556, -8.924, -9.988], [-0.11, -2.744, -9.916], [-3.051, -9.972, -9.894], [-4.673, -3.822, -9.848], [-1.62, -3.73, -9.765], [-3.036, -11.867, -9.59], [-0.049, -11.864, -9.606], [-1.564, -5.625, -9.546], [-4.538, -5.767, -9.409], [-4.688, -7.641, -9.14], [-1.57, -7.492, -8.84], [-3.066, -1.446, -8.776], [-0.04, -1.41, -8.73], [-1.539, -11.636, -8.181], [-0.001, -5.523, -8.187], [-4.58, -11.63, -8.153], [-3.068, -5.535, -8.114], [-0.005, -7.44, -7.463], [-4.571, -1.208, -7.373], [-1.533, -1.244, -7.366], [-2.991, -7.412, -7.353], [-0.03, -9.335, -7.256], [-4.569, -3.179, -7.164], [-3.031, -9.305, -7.183], [-1.517, -3.192, -7.113], [-4.566, -10.296, -6.849], [-1.531, -10.336, -6.822], [-6.074, -4.185, -6.794], [-3.05, -4.153, -6.782], [-4.565, -7.096, -6.333], [-3.044, -0.886, -6.254], [-1.48, -7.031, -6.272], [-0.014, -0.878, -6.245], [-4.561, -10.731, -5.074], [-3.045, -4.67, -5.047], [-1.521, -10.76, -5.058], [0.006, -4.67, -5.05], [-4.557, -7.505, -4.484], [-3.038, -1.377, -4.484], [-1.519, -7.505, -4.484], [0.0, -1.377, -4.484], [-4.557, -2.371, -4.196], [-3.038, -8.498, -4.196], [-1.519, -2.371, -4.196], [0.0, -8.498, -4.196], [-4.557, -4.28, -3.866], [-3.038, -10.408, -3.866], [-1.519, -4.28, -3.866], [0.0, -10.408, -3.866], [-4.557, -6.171, -3.178], [-3.038, -0.043, -3.178], [-1.519, -6.171, -3.178], [0.0, -0.043, -3.178], [-4.557, -10.242, -2.462], [-3.038, -4.115, -2.462], [-1.519, -10.242, -2.462], [0.0, -4.115, -2.462], [-4.557, -12.133, -1.775], [-3.038, -6.005, -1.775], [-1.519, -12.133, -1.775], [0.0, -6.005, -1.775], [-4.557, -1.787, -1.445], [-3.038, -7.915, -1.445], [-1.519, -1.787, -1.445], [0.0, -7.915, -1.445], [-4.557, -8.908, -1.156], [-3.038, -2.78, -1.156], [-1.519, -8.908, -1.156], [0.0, -2.78, -1.156], [-4.557, -5.652, -0.616], [-3.038, -11.78, -0.616], [-1.519, -5.652, -0.616], [0.0, -11.78, -0.616], [-4.557, -9.376, 0.616], [-3.038, -3.248, 0.616], [-1.519, -9.376, 0.616], [0.0, -3.248, 0.616], [-4.557, -6.119, 1.156], [-3.038, -12.247, 1.156], [-1.519, -6.119, 1.156], [0.0, -12.247, 1.156], [-4.557, -0.985, 1.445], [-3.038, -7.113, 1.445], [-1.519, -0.985, 1.445], [0.0, -7.113, 1.445], [-4.557, -2.894, 1.775], [-3.038, -9.022, 1.775], [-1.519, -2.894, 1.775], [0.0, -9.022, 1.775], [-4.557, -4.785, 2.462], [-3.038, -10.913, 2.462], [-1.519, -4.785, 2.462], [0.0, -10.913, 2.462], [-4.557, -8.857, 3.178], [-3.038, -2.729, 3.178], [-1.519, -8.857, 3.178], [0.0, -2.729, 3.178], [-4.557, -10.747, 3.866], [-3.038, -4.619, 3.866], [-1.519, -10.747, 3.866], [0.0, -4.619, 3.866], [-4.557, -0.401, 4.196], [-3.038, -6.529, 4.196], [-1.519, -0.401, 4.196], [0.0, -6.529, 4.196], [-4.557, -7.522, 4.484], [-3.038, -1.394, 4.484], [-1.519, -7.522, 4.484], [0.0, -1.394, 4.484], [-4.555, -4.279, 5.046], [-3.03, -10.379, 5.044], [-1.52, -4.262, 5.022], [0.001, -10.361, 5.024], [-4.548, -7.906, 6.321], [-3.017, -1.822, 6.284], [-1.58, -7.972, 6.247], [0.01, -1.824, 6.28], [-1.532, -4.726, 6.766], [-6.046, -10.891, 6.764], [-4.562, -4.739, 6.809], [-3.007, -10.869, 6.804], [-4.529, -11.865, 7.039], [-6.09, -5.71, 7.169], [-1.485, -11.834, 7.187], [-3.036, -5.671, 7.268], [-0.062, -7.662, 7.337], [-1.479, -1.486, 7.436], [-4.549, -1.49, 7.44], [-3.026, -7.587, 7.516], [-1.525, -3.391, 8.043], [-6.072, -9.522, 8.031], [-4.55, -3.379, 8.072], [-2.983, -9.532, 8.134], [-1.409, -7.443, 8.773], [-2.991, -1.288, 8.886], [-5.996, -1.41, 8.965], [-4.405, -7.491, 9.05], [-2.874, -3.112, 9.369], [-4.627, -9.415, 9.412], [-1.521, -9.446, 9.475], [-4.528, -11.232, 9.622], [-5.838, -3.322, 9.667], [-0.779, -5.895, 9.754], [-1.505, -11.342, 10.076], [-5.973, -0.011, 10.292], [-3.1, 0.015, 10.307], [-4.158, -3.63, 10.586], [-0.024, -9.103, 10.622], [-1.396, -3.197, 10.644], [-2.884, -8.891, 10.839], [-3.822, -7.227, 10.836], [-2.275, -6.199, 11.155], [-1.105, -8.119, 12.184], [-5.028, -7.164, 12.251], [-2.588, -4.177, 12.225], [-4.534, -0.49, 12.195], [-4.483, -4.266, 13.292], [-4.802, -6.143, 14.205], [-4.876, -2.453, 14.298], [-1.519, -10.324, 14.167], [-4.599, -10.552, 14.21], [-1.714, -6.243, 14.379], [-1.752, -2.288, 14.349], [-1.713, -4.25, 16.402], [-1.649, -8.365, 16.252], [-1.654, -0.193, 16.167], [-4.695, -0.211, 16.283], [-4.775, -4.246, 16.53], [-4.679, -8.382, 16.236], [-4.702, -6.321, 18.324], [-4.712, -10.431, 18.256], [-4.726, -2.201, 18.433], [-1.685, -2.226, 18.47], [-1.666, -6.326, 18.447], [-1.678, -10.418, 18.356], [-1.636, -8.384, 20.364], [-1.741, -0.182, 20.404], [-1.631, -4.316, 20.523], [-4.689, -4.259, 20.555], [-4.698, -8.395, 20.27], [-4.781, -0.11, 20.486]]}, "structure_relaxed_in_r2scan": {"lattice_angstrom": [[-6.077, 0.0, 0.0], [0.0, -12.256, 0.0], [-0.649, -2.764, 37.189]], "species": ["Er", "As", "Er", "Er", "As", "As", "O", "Er", "As", "Er", "Er", "Ga", "Er", "O", "O", "O", "O", "O", "O", "O", "Ga", "O", "Ga", "Ga", "Ga", "O", "O", "O", "Ga", "Ga", "Ga", "Ga", "O", "O", "O", "O", "O", "O", "O", "O", "Ga", "Ga", "Ga", "Ga", "O", "O", "O", "O", "Ga", "Ga", "Ga", "Ga", "O", "O", "O", "O", "O", "O", "O", "O", "Ga", "Ga", "Ga", "Ga", "O", "O", "O", "O", "Ga", "Ga", "Ga", "Ga", "O", "O", "O", "O", "O", "O", "O", "O", "Ga", "Ga", "Ga", "Ga", "O", "O", "O", "O", "Ga", "Ga", "Ga", "Ga", "O", "O", "O", "O", "O", "O", "O", "O", "Ga", "Ga", "Ga", "Ga", "O", "O", "O", "O", "Ga", "Ga", "Ga", "Ga", "O", "O", "O", "O", "O", "O", "O", "O", "Ga", "Ga", "Ga", "Ga", "O", "O", "O", "O", "Ga", "Ga", "Ga", "Ga", "O", "O", "O", "O", "O", "O", "O", "O", "Ga", "Ga", "Ga", "Ga", "O", "O", "O", "O", "Ga", "Ga", "Ga", "Ga", "O", "O", "O", "O", "O", "O", "O", "O", "Ga", "Ga", "Ga", "O", "Ga", "Ga", "O", "Ga", "Ga", "O", "O", "O", "O", "Ga", "O", "Er", "O", "Er", "As", "O", "Er", "Er", "As", "Er", "As", "As", "Er", "Er", "Er", "As", "As", "As", "Er", "Er", "Er", "As", "As", "As", "Er", "Er", "Er", "As", "As", "As"], "cartesian_positions_angstrom": [[-3.773, -3.814, -15.121], [-1.11, -7.576, -14.96], [-4.176, -11.606, -14.885], [-4.193, -7.425, -14.94], [-1.163, -11.76, -14.832], [-0.796, -3.754, -14.558], [-3.792, -5.497, -13.644], [-1.081, -9.561, -13.103], [-4.244, -9.362, -12.905], [-1.528, -1.39, -12.692], [-1.886, -6.181, -12.557], [-4.538, -0.914, -12.331], [-4.895, -4.419, -12.096], [-3.24, -2.531, -11.876], [-5.936, -2.354, -11.73], [-1.51, -8.101, -11.649], [-0.236, -5.656, -11.034], [-1.55, -0.15, -10.804], [-3.186, -5.728, -10.829], [-4.573, -0.107, -10.63], [-4.557, -9.038, -10.501], [-0.063, -9.999, -10.087], [-3.126, -2.768, -10.028], [-1.56, -8.92, -10.022], [-0.094, -2.737, -9.929], [-3.047, -9.978, -9.879], [-4.66, -3.821, -9.864], [-1.604, -3.726, -9.76], [-3.032, -11.869, -9.598], [-0.052, -11.864, -9.613], [-1.565, -5.626, -9.552], [-4.549, -5.772, -9.444], [-4.656, -7.637, -9.08], [-1.564, -7.502, -8.837], [-3.066, -1.458, -8.757], [-0.036, -1.419, -8.714], [-1.54, -11.645, -8.164], [-0.006, -5.521, -8.178], [-4.58, -11.635, -8.134], [-3.078, -5.529, -8.115], [-0.007, -7.434, -7.468], [-4.573, -1.208, -7.38], [-1.536, -1.246, -7.375], [-3.009, -7.412, -7.387], [-0.028, -9.329, -7.202], [-4.573, -3.175, -7.125], [-3.035, -9.306, -7.14], [-1.523, -3.187, -7.074], [-4.568, -10.298, -6.848], [-1.532, -10.334, -6.826], [-6.08, -4.191, -6.802], [-3.054, -4.164, -6.792], [-4.567, -7.09, -6.313], [-3.046, -0.883, -6.242], [-1.496, -7.042, -6.268], [-0.016, -0.875, -6.233], [-4.561, -10.726, -5.053], [-3.044, -4.65, -5.031], [-1.521, -10.748, -5.042], [0.004, -4.652, -5.033], [-4.557, -7.505, -4.484], [-3.038, -1.377, -4.484], [-1.519, -7.505, -4.484], [0.0, -1.377, -4.484], [-4.557, -2.371, -4.196], [-3.038, -8.498, -4.196], [-1.519, -2.371, -4.196], [0.0, -8.498, -4.196], [-4.557, -4.28, -3.866], [-3.038, -10.408, -3.866], [-1.519, -4.28, -3.866], [0.0, -10.408, -3.866], [-4.557, -6.171, -3.178], [-3.038, -0.043, -3.178], [-1.519, -6.171, -3.178], [0.0, -0.043, -3.178], [-4.557, -10.242, -2.462], [-3.038, -4.115, -2.462], [-1.519, -10.242, -2.462], [0.0, -4.115, -2.462], [-4.557, -12.133, -1.775], [-3.038, -6.005, -1.775], [-1.519, -12.133, -1.775], [0.0, -6.005, -1.775], [-4.557, -1.787, -1.445], [-3.038, -7.915, -1.445], [-1.519, -1.787, -1.445], [0.0, -7.915, -1.445], [-4.557, -8.908, -1.156], [-3.038, -2.78, -1.156], [-1.519, -8.908, -1.156], [0.0, -2.78, -1.156], [-4.557, -5.652, -0.616], [-3.038, -11.78, -0.616], [-1.519, -5.652, -0.616], [0.0, -11.78, -0.616], [-4.557, -9.376, 0.616], [-3.038, -3.248, 0.616], [-1.519, -9.376, 0.616], [0.0, -3.248, 0.616], [-4.557, -6.119, 1.156], [-3.038, -12.247, 1.156], [-1.519, -6.119, 1.156], [0.0, -12.247, 1.156], [-4.557, -0.985, 1.445], [-3.038, -7.113, 1.445], [-1.519, -0.985, 1.445], [0.0, -7.113, 1.445], [-4.557, -2.894, 1.775], [-3.038, -9.022, 1.775], [-1.519, -2.894, 1.775], [0.0, -9.022, 1.775], [-4.557, -4.785, 2.462], [-3.038, -10.913, 2.462], [-1.519, -4.785, 2.462], [0.0, -10.913, 2.462], [-4.557, -8.857, 3.178], [-3.038, -2.729, 3.178], [-1.519, -8.857, 3.178], [0.0, -2.729, 3.178], [-4.557, -10.747, 3.866], [-3.038, -4.619, 3.866], [-1.519, -10.747, 3.866], [0.0, -4.619, 3.866], [-4.557, -0.401, 4.196], [-3.038, -6.529, 4.196], [-1.519, -0.401, 4.196], [0.0, -6.529, 4.196], [-4.557, -7.522, 4.484], [-3.038, -1.394, 4.484], [-1.519, -7.522, 4.484], [0.0, -1.394, 4.484], [-4.555, -4.294, 5.034], [-3.032, -10.397, 5.03], [-1.521, -4.281, 5.01], [0.002, -10.379, 5.01], [-4.55, -7.919, 6.304], [-3.022, -1.828, 6.267], [-1.573, -7.983, 6.232], [0.012, -1.832, 6.267], [-1.533, -4.737, 6.775], [-6.043, -10.894, 6.77], [-4.565, -4.738, 6.822], [-3.008, -10.88, 6.811], [-4.529, -11.876, 7.011], [-6.089, -5.723, 7.128], [-1.482, -11.85, 7.135], [-3.041, -5.691, 7.226], [-0.06, -7.67, 7.348], [-1.478, -1.495, 7.443], [-4.548, -1.497, 7.454], [-3.027, -7.604, 7.52], [-1.55, -3.389, 8.019], [-6.072, -9.526, 8.021], [-4.558, -3.384, 8.075], [-2.979, -9.54, 8.121], [-1.419, -7.447, 8.75], [-2.991, -1.281, 8.864], [-5.996, -1.402, 8.945], [-4.401, -7.51, 9.03], [-2.848, -3.094, 9.389], [-4.643, -9.422, 9.425], [-1.536, -9.451, 9.486], [-4.538, -11.234, 9.608], [-5.808, -3.289, 9.702], [-0.792, -5.926, 9.802], [-1.519, -11.348, 10.033], [-5.984, -0.005, 10.314], [-3.118, 0.017, 10.338], [-4.138, -3.59, 10.596], [-0.044, -9.084, 10.611], [-1.38, -3.22, 10.636], [-2.884, -8.888, 10.837], [-3.84, -7.234, 10.843], [-2.3, -6.193, 11.121], [-1.107, -8.139, 12.199], [-5.051, -7.197, 12.253], [-2.582, -4.204, 12.232], [-4.563, -0.451, 12.215], [-4.458, -4.278, 13.259], [-4.818, -6.137, 14.164], [-4.843, -2.472, 14.257], [-1.527, -10.348, 14.112], [-4.632, -10.54, 14.23], [-1.716, -6.235, 14.289], [-1.708, -2.304, 14.261], [-1.708, -4.245, 16.296], [-1.662, -8.358, 16.152], [-1.655, -0.211, 16.096], [-4.688, -0.224, 16.22], [-4.764, -4.25, 16.455], [-4.687, -8.37, 16.158], [-4.699, -6.324, 18.21], [-4.708, -10.433, 18.156], [-4.727, -2.208, 18.325], [-1.68, -2.236, 18.355], [-1.67, -6.317, 18.316], [-1.674, -10.416, 18.226], [-1.621, -8.378, 20.187], [-1.731, -0.17, 20.227], [-1.629, -4.319, 20.357], [-4.693, -4.278, 20.435], [-4.683, -8.392, 20.126], [-4.772, -0.115, 20.326]]}}], "notes_on_the_results": {"why_null": "Values of interface_energy_J_per_m2 and interface_energy_with_no_reservoir_J_per_m2 that aren't known to be sound are left out.", "notes": ["in cells 1 and 2 one or more of the contact's atoms have at least four O neighbours, as in their oxide, which the mixed layer's thickness can miss; the barrier is that of this reacted interface", "at electron barriers under 0.31 eV the Fermi level is inside r²SCAN's own conduction band, whose electrons may hold the barrier up", "in 1 of its 2 cells the two crystals have mixed, so the interface isn't abrupt: the barrier there is that of the mixed layer found, and not of the contact's own crystal and face, and the interface energy includes the heat of that reaction, as far as this thin cell and short search let it go", "the search could add or remove atoms at the chemical potentials given, as if from a reservoir", "the valence edge is the highest level on the k-mesh, without spin–orbit coupling, so the gap and the hole barrier may be a little over this method's converged values", "the bulk lattices, and any relaxation that isn't's, with its printed forces, are from older builds, which hold a lanthanide's 4f shell in the core by other PAW files: pslibrary's, with an added f projector"]}, "run_times": ["structure search with the learned potential PET-MAD, 2 runs (200 to 204 atoms): 813 to 825 s each on 16 vCPUs (AMD EPYC).", "r²SCAN relaxation, 2 runs (200 to 204 atoms): 245 to 249 s each on 16 vCPUs (AMD EPYC).", "r²SCAN single point of a contact's cell, 2 runs (200 to 204 atoms): 50 to 53 s each on 32 vCPUs (AMD EPYC).", "r²SCAN single point of the bulk semiconductor in the DFT code (10 atoms): 6 s on 16 vCPUs (AMD EPYC).", "r²SCAN single points of the bulk references in the DFT code, 6 runs (2 to 10 atoms): 3 to 9 s each on 8 vCPUs (AMD EPYC, Intel Xeon)."]}